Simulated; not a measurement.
{"reaction": "SnCl3(OSiMe3) → SnCl3 + OSiMe3", "what": "Loss of OSiMe3 from trichloro(trimethylsiloxo)tin as a radical, in the gas", "ligands": {"OSiMe3": "trimethylsiloxo"}, "about": "Each species is calculated as one uncharged molecule in vacuum, in its lowest form found, whatever its form in a real solid, liquid or vapour. Molecules are chosen to fill series, and some have never been made.", "series": ["Loss of OSiMe3 from MCl3(OSiMe3) as a radical, in the gas", "Loss of X from SnCl3X as a radical, in the gas", "Loss of OSiMe3 from Sn(OSiMe3)Z3 as a radical, in the gas"], "method": {"program": "The DFT code, in Gaussian basis sets, with all electrons and scalar relativity (X2C).", "structures": "Shapes, conformers and spins were searched with the learned potential OrbMol-v2. The lowest few of each spin were then relaxed in PBE0-D3(BJ), which also gave the harmonic vibrations. That used x2c-TZVPPall on C and H, and the energies' basis on other atoms.", "energies": "Single points on those structures, each with a search for lower electronic states, in x2c-TZVPPall (quadruple zeta from K on) with added diffuse functions, and with no counterpoise correction. Open shells are unrestricted, and so is a singlet where that lowers it. Each species has the spin that is lowest in ωB97M-V, which is the main method. ωB97M(2) is a double hybrid.", "CCSD(T)": "On restricted Hartree–Fock orbitals, in x2c-TZVPPall, plus MP2's change on going to x2c-QZVPPall with added diffuse functions. Hf to Hg instead have cc-pwCVTZ-PP and cc-pwCVQZ-PP, with core potentials. The valence is correlated, with any shells just under it, and the rest is frozen. It isn't extrapolated to a complete basis.", "thermal_terms": "An ideal gas at 1 bar, of rigid rotors with PBE0-D3(BJ)'s unscaled harmonic vibrations. The entropy of modes under about 100 cm⁻¹ is damped by Grimme's formula. Only one conformer counts, so entropies and free energies of floppy molecules are rough. All the methods share these terms, and the spin–orbit shift.", "charges_and_bond_orders": "Intrinsic charges and spin populations come from the DFT code's own form of intrinsic atomic orbitals, and bond orders are Wiberg–Mayer indices in similar orbitals.", "spin_orbit_coupling": "Its shift is that of self-consistent two-component PBE0, in a triple-zeta basis with spin–orbit core potentials on heavy atoms. A light degenerate radical has its first-order lowering instead, and a free F, Cl or Br atom has its hydride's shift plus that lowering (an atom's from the DFT code's built-in PBE atom)."}, "check_against_measurements": "This reaction counts as unchecked, as the check had too few cases like it. On 36 measured main-group bond enthalpies (nearly all to H, halogens or alkyls, and none of them to Ga or In), ωB97M-V is off by a mean of 10 kJ/mol (3.1%), and passes the marks that were set beforehand.", "check_of_the_search": "Of 139 random reactions that were searched again, with 2.5 times the effort and other random starts, 0 of 263 species and 2 of 32 saddles came out over 4 kJ/mol lower. The largest fall in a barrier was 41 kJ/mol (13%). The reaction enthalpies moved by a mean of 0.1 kJ/mol (0.04%). That leaves out 1 whose repeat hadn't ended.", "products_less_reactants": {"enthalpy_at_298_K_kJ_per_mol": {"ωB97M-V": 377.7, "PBE0-D3(BJ)": 360.0, "r²SCAN-D4": 352.3, "ωB97M(2)": 391.3, "CCSD(T)": 392.3}, "agreement": "The 5 values agree on its sign. They span 40 kJ/mol, or 11% of ωB97M-V's.", "its_parts_kJ_per_mol": {"ωB97M-V electronic energy": 386.5, "spin–orbit shift": -1.0, "PBE0-D3(BJ) zero-point energy": -8.4, "heating to 298 K": 0.6}, "PBE0-D3(BJ)_entropy_at_298_K_J_per_mol_K": 183, "ωB97M-V_Gibbs_energy_at_1_bar_kJ_per_mol": {"298 K": 323, "500 K": 283, "700 K": 244}, "D3(BJ)_dispersion's_part_of_PBE0's_value_kJ_per_mol": 17.2}, "the_broken_bond_in_PBE0-D3(BJ)": {"ligand": "OSiMe3", "distances_Å": {"Sn–O": 1.911}, "bond_order": 0.77, "relaxed_force_constant_N_per_m": 385, "ligand's_intrinsic_charge_e": -0.43, "ligand's_Bader_charge_e": -0.59, "electronic_energy_to_part_the_unrelaxed_fragments_kJ_per_mol": 373, "their_relaxation_afterwards_kJ_per_mol": {"the rest": -4, "the ligand": -2}}, "ceilings_on_the_rate": {"method": "A rough ceiling, as no path was searched: the equilibrium constant, times the rate at which the two products would rejoin if every collision of hard spheres 5 Å across did so, and at most kT/h. A barrier to rejoining, a change of spin or the need to line up makes the real rate lower, perhaps by powers of ten. It's the forward rate alone, in the high-pressure limit, so a small molecule at a reactor's pressure can be far slower, and a surface far faster. The rates aren't checked against measurements, and an error of 10 kJ/mol changes one 8-fold at 300 °C. The methods share their entropies, whose error can be tenfold too, and isn't in the spread.", "200 °C": {"log10_of_the_rate_per_s": {"ωB97M-V": -22.2, "PBE0-D3(BJ)": -20.2, "r²SCAN-D4": -19.4, "ωB97M(2)": -23.7, "CCSD(T)": -23.8}, "spread_across_methods_in_powers_of_ten": 4.4, "in_ωB97M-V": {"set_by": "the products' parting", "ΔH_kJ_per_mol": 376, "log10_of_the_prefactor_of_exp(−ΔH/RT)_per_s": 19.3}}, "300 °C": {"log10_of_the_rate_per_s": {"ωB97M-V": -14.9, "PBE0-D3(BJ)": -13.2, "r²SCAN-D4": -12.6, "ωB97M(2)": -16.1, "CCSD(T)": -16.2}, "spread_across_methods_in_powers_of_ten": 3.6, "in_ωB97M-V": {"set_by": "the products' parting", "ΔH_kJ_per_mol": 375, "log10_of_the_prefactor_of_exp(−ΔH/RT)_per_s": 19.3}}, "400 °C": {"log10_of_the_rate_per_s": {"ωB97M-V": -9.7, "PBE0-D3(BJ)": -8.3, "r²SCAN-D4": -7.8, "ωB97M(2)": -10.8, "CCSD(T)": -10.9}, "spread_across_methods_in_powers_of_ten": 3.1, "in_ωB97M-V": {"set_by": "the products' parting", "ΔH_kJ_per_mol": 373, "log10_of_the_prefactor_of_exp(−ΔH/RT)_per_s": 19.2}}}, "species": [{"species": "SnCl3(OSiMe3)", "name": "trichloro(trimethylsiloxo)tin", "formula": "C3H9Cl3OSiSn", "spin": "singlet", "starts_relaxed": {"by the learned potential": 24, "by DFT, until clearly higher": 3}, "in_PBE0-D3(BJ)": {"bonds_to_the_centre": [{"ligand": "Cl", "count": 3, "distances_Å": {"Sn–Cl": 2.296}, "bond_order": 0.84, "relaxed_force_constant_N_per_m": 242, "ligand's_intrinsic_charge_e": -0.34}, {"ligand": "OSiMe3", "count": 1, "distances_Å": {"Sn–O": 1.911}, "bond_order": 0.77, "relaxed_force_constant_N_per_m": 385, "ligand's_intrinsic_charge_e": -0.43}], "angles_degrees": {"Cl–Sn–Cl": [109, 110], "Cl–Sn–O": [108, 110]}, "centre's_charge_e": {"intrinsic": 1.45, "Bader": 2.2}, "dipole_moment_D": 1.95, "highest_filled_level_eV": -8.4, "orbital_gap_eV": 5.73, "zero_point_energy_kJ_per_mol": 312.1, "entropy_at_298_K_J_per_mol_K": 532, "strongest_harmonic_infrared_bands_[cm⁻¹,km/mol]": [[398, 132], [764, 45], [862, 218], [934, 603], [1277, 97]], "atoms_Å": "Sn 0.000 0.000 0.000; Cl 1.285 -1.828 -0.530; Cl -2.121 -0.294 -0.808; Cl -0.063 0.225 2.290; C 3.345 1.516 0.410; Si 2.008 2.558 -0.374; C 2.601 3.343 -1.953; C 1.391 3.837 0.833; O 0.731 1.573 -0.802; H 4.212 2.131 0.661; H 3.000 1.049 1.337; H 3.680 0.725 -0.265; H 1.797 3.906 -2.431; H 3.427 4.031 -1.759; H 2.949 2.586 -2.658; H 0.578 4.423 0.398; H 1.017 3.365 1.745; H 2.190 4.526 1.116"}}, {"species": "SnCl3", "name": "tin trichloride", "formula": "Cl3Sn", "spin": "doublet", "⟨S²⟩_in_ωB97M-V": 0.755, "starts_relaxed": {"by the learned potential": 16, "by DFT, until clearly higher": 3}, "in_PBE0-D3(BJ)": {"bonds_to_the_centre": [{"ligand": "Cl", "count": 3, "distances_Å": {"Sn–Cl": 2.331}, "bond_order": 0.89, "relaxed_force_constant_N_per_m": 207, "ligand's_intrinsic_charge_e": -0.33}], "angles_degrees": {"Cl–Sn–Cl": [108]}, "centre's_charge_e": {"intrinsic": 1.0, "Bader": 1.58}, "centre's_intrinsic_spin_population": 0.59, "dipole_moment_D": 1.97, "highest_filled_level_eV": -7.72, "orbital_gap_eV": 2.65, "zero_point_energy_kJ_per_mol": 8.3, "entropy_at_298_K_J_per_mol_K": 348, "strongest_harmonic_infrared_bands_[cm⁻¹,km/mol]": [[118, 6], [345, 10], [366, 146]], "atoms_Å": "Sn 0.000 0.000 0.000; Cl -1.473 1.237 1.317; Cl 0.089 1.012 -2.099; Cl 2.119 0.175 0.958"}}, {"species": "OSiMe3", "name": "trimethylsiloxyl radical", "formula": "C3H9OSi", "smiles": "C[Si](C)(C)[O]", "spin": "doublet", "⟨S²⟩_in_ωB97M-V": 0.754}], "run_times": ["search over shapes, conformers and spins, with the learned potential OrbMol-v2, 3 runs (4 to 18 atoms): 21 to 100 s each on 4 vCPUs (AMD EPYC).", "PBE0-D3(BJ) relaxations and vibrations, in the DFT code (18 atoms): 578 s on 8 vCPUs (AMD EPYC).", "single points in four functionals, with PBE0's charges and bond orders, in the DFT code (18 atoms): 178 s on 8 vCPUs (AMD EPYC).", "PBE0-D3(BJ) relaxations and vibrations, in the DFT code, 2 runs (4 to 14 atoms): 65 to 277 s each on 4 vCPUs (AMD EPYC).", "single points in four functionals, with PBE0's charges and bond orders, in the DFT code, 2 runs (4 to 14 atoms): 46 to 90 s each on 4 vCPUs (AMD EPYC).", "PBE0 single points without and with spin–orbit coupling, in the DFT code (18 atoms): 27 s on 8 vCPUs (AMD EPYC).", "CCSD(T) in a triple-zeta basis, and MP2 in a quadruple-zeta one, in the DFT code (18 atoms): 405 s on 32 vCPUs (AMD EPYC).", "PBE0 single points without and with spin–orbit coupling, in the DFT code, 2 runs (4 to 14 atoms): 43 to 49 s each on 4 vCPUs (AMD EPYC).", "CCSD(T) in a triple-zeta basis, and MP2 in a quadruple-zeta one, in the DFT code (4 atoms): 57 s on 8 vCPUs (AMD EPYC).", "CCSD(T) in a triple-zeta basis, and MP2 in a quadruple-zeta one, in the DFT code (14 atoms): 172 s on 16 vCPUs (AMD EPYC).", "PBE0-D3(BJ) single points of the two unrelaxed fragments, in the DFT code (14 atoms): 14 s on 8 vCPUs (AMD EPYC)."]}